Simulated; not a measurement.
{"formula": "ThPtIn", "space_group": "P-62m", "property": "optical response and colour of a metal", "method": {"name": "r²SCAN", "program": "dft", "known_error": "In our tests on 21 metals, its reflectance near 633 nm missed the measured one by 4 percentage points in the median, but by 19 to 28 in copper, TiN and AuAl₂, and in an earlier test by 38 in VN."}, "notes": ["The spectrum is that of independent particles, without local fields or spin–orbit coupling. The free electrons' damping isn't calculated, but taken as 0.1 eV. The transitions between bands are smeared by 0.1 eV, and their lifetimes, which would smooth peaks and dips, are left out.", "A reflectance is a flat surface's at normal incidence, and the colour is that of its mirror reflection in daylight. They and ε are means over polarisations. The film is free-standing and has that mean ε, and the sunlight is AM1.5G. The sphere is far smaller than the wavelength, and a value for a range is a mean over photon energy.", "The lowest plasmon is taken as the first energy at which ε₁ rises through zero with an ε₂ under 2, or under 5 if that zero is sharp. The strongest peak of energy loss can lie far higher. Over 8 eV ε₁ often grazes zero, so the plasmon can be many eV wide, and another zero could have counted. Its energy hasn't been tested against measurement."], "structure": {"cell": {"a": 7.6, "c": 4.192}, "sites": [["Th", "3f", 0.413, 0, 0], ["Pt", "1a", 0, 0, 0], ["Pt", "2d", "1/3", "2/3", 0.5], ["In", "3g", 0.7528, 0, 0.5]], "relaxed_in": "r²SCAN", "starting_structure": "a calculated one from the Open Quantum Materials Database"}, "values": {"unscreened_plasma_energy_of_free_electrons_eV": 2.86, "least_unscreened_plasma_energy_over_polarisations_eV": 2.28, "polarisation_of_plasmon_and_onset": "along c", "lowest_plasmon_eV": 13.91, "interband_onset_eV": null, "reflectance_percent": {"450 nm": 51, "550 nm": 55, "633 nm": 55, "650 nm": 55}, "permittivity_at_633_nm": {"ε1": 4.4, "ε2": 26}, "interband_ε2": {"0.5 eV": 19, "0.75 eV": 28, "1 eV": 29, "1.25 eV": 34, "1.5 eV": 32, "2 eV": 26, "3 eV": 12, "5 eV": 13}, "colour_CIELAB": {"L*": 79, "a*": 0, "b*": 4, "C*": 4}, "sunlight_absorbed_by_an_opaque_piece_percent": 45, "daylight_through_a_10_nm_film_percent": 20, "width_of_hyperbolic_range_eV": 0.0, "absorption_of_a_small_sphere_in_water_um2_per_um3": {"400 to 700 nm": 15, "700 to 1350 nm": 4.0}, "mean_interband_ε2_from_800_to_2500_nm": 29}, "ground_state": {"method": "r²SCAN", "program": "dft", "energy_above_hull_meV_per_atom": 0, "magnetic_order": "none"}, "notes_on_the_results": {"notes": ["The free electrons' plasma energy is 2.86 eV (2.3 across c and 3.8 along c). The plasmon is given for light polarised along c, where the crystal conducts best. That polarisation's ε₁ first rises through zero at 0.88 eV, but with an ε₂ of 27 that is too damped to count as a plasmon. The lowest zero that is sharp, or has little loss, is the plasmon at 13.91 eV.", "Up to 8 eV, the mean ε₂ of the transitions between bands has local peaks of 35 at 1.3 eV and 13 at 5.0 eV. For light polarised along c, the ε₂ of the transitions between bands is already over 1 at 0.3 eV, the lowest energy that is looked at, so no onset is given. A clear window, in which it stays under 1 just above the plasmon, is looked for only where the plasmon lies under 5 eV.", "At 633 nm, depending on the polarisation, it reflects 57% across c and 52% along c, a contrast of 5 points.", "The absorption of a small sphere of it in water has no strong, clear peak between 0.5 and 5 eV, but rises to 38 μm² per μm³ by 5 eV. The sphere's plasmon needs ε₁ near −3.5 and a small ε₂.", "From 2.11 eV to 3.41 eV, ε₁ is negative for one polarisation and positive for another, and that is the widest of several such stretches. But to count as hyperbolic it has to be larger in size than ε₂ in both, and no such range is 0.05 eV wide. Within that stretch it comes nearest at 2.80 eV, where ε is −4.4 + 15i across c and 4.1 + 12i along c."]}, "run_times": {"this_property": ["r²SCAN single point with independent-particle optics (9 atoms, 396 k-points, 110 empty bands): 54 min on 4 vCPUs (AMD EPYC)."]}}